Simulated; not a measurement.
{"material": "amorphous SiO₂/largely crystalline HfO₂ with an oxide layer of 50% Ba and 50% Sc", "family": "dipole layers between amorphous silica and largely crystalline hafnia", "design": {"dopant": "Sc", "codopant": "Ba", "share": 50}, "added_cations_1e14_per_cm2": {"Ba": 3.63, "Sc": 3.63}, "method": "Learned potentials made this structure. NEP89 quenched the two films, and PET-MAD relaxed them, and then, with every mass set to 25 u, melted the middle of the stack at 5000 K, held it at 3200 K for 4.5 ps, cooled it to 1400 K in 9 ps and then to 100 K, and relaxed it. r²SCAN at 500 eV (PAW, Γ point, dipole correction) then relaxed it for up to 12 steps, towards 0.12 eV/Å. Atoms tagged 0 stayed where the potentials put them, and those tagged 2 moved as one body. The undoped stacks' and crystalline oxides' values were calculated beforehand in the DFT code, with the same PAW files. A threshold shift is the vacuum step of a blank, which is the same stack with a layer of HfO₂, less this stack's.", "check_against_measurements": "This method missed its check: for six elements, differences between mean shifts were 0.32 V off, where 0.25 was allowed and predicting no change gives 0.44. That supports a large change's direction, and not its size. The other quantities are unchecked. No measured shift was compared for Ba. Measured with Sc alone, in other stacks: −0.05 V for a whole film of its oxide, with fixed charge taken out (Adachi et al., ECS Transactions 11(4), 157, 2007).", "limits": "There is no silicon channel, gate metal or fixed charge, and the layer was put at the interface by hand. The potentials have no explicit long-range electrostatics. PET-MAD's energies favour large dipoles more than r²SCAN's do, so it probably exaggerates differences between layers. The slab's free faces can set its gap. The melt's height is fixed by an assumed volume for each oxide, which the added thickness mostly repeats.", "note": "This is one small glass. Its step scatters from glass to glass by 0.6 to 1.2 V, depending on the layer, so only the mean of many is a prediction. A state's shares are as the DFT code divides it among the atoms, and another division would give other shares.", "zero_of_the_shifts": "The blank only adds HfO₂ to HfO₂, which should shift nothing, yet its vacuum step lies 0.26 ± 0.05 V from that of the stack with no layer, for an unknown cause. So the zero of these shifts is unsure by about that much, and those from the blank were mostly more negative than the measured ones.", "threshold_shift_of_all_cells_V": {"mean": -0.88, "standard_error": 0.081, "cells": 128, "mean_from_the_stack_with_no_layer": -0.615}, "r2SCAN": {"vacuum_step_hafnia_less_silica_eV": -0.493, "slab_gap_eV": 4.235, "highest_filled_state_shares": {"O": 0.95, "Si": 0.0, "Hf": 0.05, "Ba": 0.01, "Sc": 0.0}, "lowest_empty_state_shares": {"O": 0.39, "Si": 0.01, "Hf": 0.55, "Ba": 0.0, "Sc": 0.05}, "threshold_shift_V": -1.203, "largest_force_left_eV_per_angstrom": 0.051, "dopants": {"Ba": {"effective_coordination_number": 6.5, "oxygen_bond_angstrom": 2.742, "share_of_its_oxygens_on_Si": 0.79, "share_of_its_oxygens_on_Hf": 0.29}, "Sc": {"effective_coordination_number": 4.8, "oxygen_bond_angstrom": 2.073, "share_of_its_oxygens_on_Si": 0.56, "share_of_its_oxygens_on_Hf": 0.5}}, "Si_O_Si_bridges": 40, "oxygens_on_one_Si": 16, "O_O_bonds": 0}, "structure_from_the_learned_potentials": {"cell_angstrom": [10.5, 10.5, 29.0], "elements": "O O O O O Si Si O O O O O O O Si O O Si O O O Si Si Si Si O O Si O O O Si O Si O O O O O O O Si O O O Si O Si O O Si Si O O Si O Si O O Si Si O O O Si O Si O O Si O Si O O O O Hf Hf O Hf Hf O O O O O O O O Hf O O Hf Hf O Hf O Hf Hf O O O Hf O Hf Hf O Hf O Hf O O O O Hf O Hf Hf O Hf O Hf O Hf O O O O O O O O O O O O O O O Hf Hf Hf O O O Ba Sc O Ba O O O Sc O Ba O Sc Ba Sc O O O", "tags": "000100001100000111100001011101001111100100100110101111101101001110011110211212212211111222212122211111211222112122121222111211122212112221212112111111111111111111", "positions_angstrom": [[8.595, 2.858, 5.38], [7.49, 2.323, 7.69], [4.572, 2.184, 7.975], [0.271, 7.654, 12.27], [8.938, 7.068, 8.632], [7.246, 3.088, 6.281], [4.482, 1.883, 6.385], [7.182, 4.684, 6.564], [7.54, 1.053, 14.606], [4.393, 9.315, 10.428], [0.291, 10.341, 8.045], [3.583, 8.041, 5.928], [9.866, 8.601, 6.338], [5.073, 6.066, 6.492], [10.054, 2.414, 5.982], [8.67, 3.189, 15.812], [5.497, 4.793, 11.64], [4.184, 1.874, 9.533], [2.912, 0.838, 9.664], [5.875, 2.416, 5.701], [7.478, 7.368, 6.53], [3.532, 6.531, 6.532], [8.811, 2.454, 8.612], [6.799, 8.473, 12.373], [6.568, 6.095, 7.067], [9.032, 3.618, 9.67], [1.802, 8.966, 10.421], [3.503, 4.483, 14.513], [2.935, 6.519, 8.053], [3.199, 5.425, 10.315], [10.207, 0.818, 5.644], [3.209, 9.513, 6.516], [3.534, 2.914, 14.961], [6.914, 10.066, 14.97], [7.643, 7.594, 18.718], [4.892, 5.292, 14.575], [8.952, 1.132, 9.547], [2.65, 5.409, 5.718], [6.499, 6.269, 8.688], [5.471, 1.205, 10.269], [4.184, 0.282, 6.14], [2.167, 3.931, 6.26], [0.726, 5.426, 9.465], [8.343, 9.506, 8.157], [10.048, 2.59, 7.592], [7.763, 6.752, 9.753], [3.711, 3.059, 10.541], [9.527, 10.202, 9.054], [8.697, 5.777, 10.678], [0.786, 3.398, 5.556], [3.97, 4.466, 11.384], [0.502, 9.014, 11.419], [5.315, 10.267, 15.138], [6.478, 9.993, 11.849], [9.979, 4.811, 10.31], [2.064, 4.099, 7.894], [3.016, 9.682, 9.664], [8.394, 5.986, 13.726], [1.741, 9.798, 5.92], [10.227, 2.895, 15.138], [8.673, 8.107, 7.362], [3.147, 9.31, 8.118], [9.771, 9.309, 10.35], [7.312, 7.798, 10.931], [7.281, 2.619, 15.08], [3.262, 2.797, 5.855], [2.335, 5.307, 8.965], [10.184, 1.705, 14.097], [4.069, 0.484, 12.505], [5.025, 0.018, 11.353], [0.487, 10.28, 12.39], [0.245, 10.005, 6.454], [4.199, 2.701, 23.553], [2.906, 2.619, 19.688], [6.147, 2.644, 16.211], [1.757, 2.7, 23.614], [9.553, 0.926, 19.484], [2.907, 4.449, 23.188], [9.407, 7.949, 21.599], [1.56, 9.474, 17.76], [0.318, 6.199, 22.089], [9.448, 9.704, 23.55], [3.12, 1.29, 17.543], [0.062, 8.097, 17.77], [2.719, 6.252, 19.916], [0.162, 9.635, 20.016], [5.27, 6.275, 19.943], [9.447, 2.704, 23.552], [7.006, 2.702, 23.607], [2.906, 0.949, 23.187], [6.687, 0.952, 21.788], [5.438, 2.592, 19.959], [8.153, 4.451, 23.181], [3.668, 4.558, 19.534], [1.757, 9.698, 23.612], [0.32, 2.701, 22.083], [9.409, 0.958, 21.596], [1.581, 2.512, 18.092], [4.167, 0.935, 19.432], [2.02, 9.608, 15.901], [7.15, 6.013, 16.285], [7.594, 9.079, 13.778], [2.906, 7.948, 23.189], [9.979, 5.098, 17.486], [8.93, 5.492, 15.674], [5.568, 6.202, 22.079], [6.682, 4.452, 21.79], [8.153, 7.95, 23.181], [3.126, 4.404, 12.824], [6.311, 6.137, 18.093], [4.159, 0.952, 21.602], [2.462, 5.474, 15.337], [7.006, 6.202, 23.605], [4.2, 9.704, 23.559], [9.456, 8.05, 19.446], [4.158, 7.955, 21.602], [3.828, 7.811, 19.474], [8.156, 0.952, 23.179], [1.435, 0.95, 21.798], [0.322, 9.699, 22.083], [7.513, 4.746, 18.936], [9.398, 4.414, 19.348], [0.197, 2.794, 19.802], [5.569, 2.701, 22.08], [7.514, 9.551, 16.372], [5.013, 4.515, 18.013], [2.936, 9.692, 19.251], [1.433, 4.452, 21.802], [1.759, 6.199, 23.62], [4.202, 6.202, 23.556], [8.243, 9.962, 19.228], [7.007, 9.702, 23.607], [0.798, 2.749, 16.288], [5.388, 9.654, 19.949], [9.404, 4.457, 21.597], [4.155, 4.455, 21.599], [9.448, 6.201, 23.561], [8.368, 2.39, 18.822], [1.435, 7.946, 21.8], [6.599, 9.444, 18.233], [5.568, 9.702, 22.084], [1.312, 6.094, 16.945], [5.198, 7.933, 17.81], [6.684, 7.952, 21.79], [2.092, 4.5, 18.034], [4.048, 7.894, 15.205], [4.464, 1.445, 16.041], [10.389, 4.358, 14.469], [10.241, 9.408, 14.75], [0.42, 0.734, 18.014], [2.581, 7.518, 17.622], [10.198, 6.199, 19.938], [6.5, 2.942, 18.334], [5.627, 0.81, 17.946], [2.041, 1.826, 12.71], [10.493, 4.311, 11.746], [6.39, 5.428, 13.306], [8.462, 1.746, 12.128], [10.255, 5.866, 13.062], [5.772, 7.452, 13.027], [7.087, 3.452, 13.737], [10.471, 6.753, 15.408]]}, "structure_after_r2SCAN": {"cell_angstrom": [10.5, 10.5, 29.0], "elements": "O O O O O Si Si O O O O O O O Si O O Si O O O Si Si Si Si O O Si O O O Si O Si O O O O O O O Si O O O Si O Si O O Si Si O O Si O Si O O Si Si O O O Si O Si O O Si O Si O O O O Hf Hf O Hf Hf O O O O O O O O Hf O O Hf Hf O Hf O Hf Hf O O O Hf O Hf Hf O Hf O Hf O O O O Hf O Hf Hf O Hf O Hf O Hf O O O O O O O O O O O O O O O Hf Hf Hf O O O Ba Sc O Ba O O O Sc O Ba O Sc Ba Sc O O O", "tags": "000100001100000111100001011101001111100100100110101111101101001110011110211212212211111222212122211111211222112122121222111211122212112221212112111111111111111111", "positions_angstrom": [[8.595, 2.858, 5.38], [7.49, 2.323, 7.69], [4.572, 2.184, 7.975], [0.409, 7.628, 12.207], [8.938, 7.068, 8.632], [7.246, 3.088, 6.281], [4.482, 1.883, 6.385], [7.182, 4.684, 6.564], [7.816, 0.952, 14.479], [4.422, 9.278, 10.463], [0.291, 10.341, 8.045], [3.583, 8.041, 5.928], [9.866, 8.601, 6.338], [5.073, 6.066, 6.492], [10.054, 2.414, 5.982], [8.897, 3.074, 15.702], [5.642, 4.846, 11.532], [4.268, 1.832, 9.533], [2.973, 0.821, 9.701], [5.875, 2.416, 5.701], [7.478, 7.368, 6.53], [3.532, 6.531, 6.532], [8.811, 2.454, 8.612], [6.999, 8.434, 12.307], [6.568, 6.095, 7.067], [9.087, 3.591, 9.674], [1.835, 8.905, 10.329], [3.784, 4.344, 14.418], [2.935, 6.519, 8.053], [3.233, 5.371, 10.291], [10.207, 0.818, 5.644], [3.209, 9.513, 6.516], [3.775, 2.765, 14.814], [7.264, 9.937, 14.814], [8.067, 7.379, 18.47], [5.191, 5.111, 14.449], [8.939, 1.122, 9.517], [2.65, 5.409, 5.718], [6.499, 6.269, 8.688], [5.553, 1.108, 10.199], [4.184, 0.282, 6.14], [2.167, 3.931, 6.26], [0.73, 5.467, 9.436], [8.343, 9.506, 8.157], [10.048, 2.59, 7.592], [7.776, 6.706, 9.728], [3.876, 3.038, 10.527], [9.527, 10.202, 9.054], [8.69, 5.725, 10.646], [0.786, 3.398, 5.556], [4.122, 4.465, 11.321], [0.581, 8.99, 11.364], [5.666, 10.054, 14.978], [6.565, 9.941, 11.846], [10.01, 4.807, 10.303], [2.064, 4.099, 7.894], [3.07, 9.665, 9.668], [8.716, 5.869, 13.615], [1.741, 9.798, 5.92], [10.477, 2.755, 15.094], [8.673, 8.107, 7.362], [3.147, 9.31, 8.118], [9.798, 9.338, 10.364], [7.39, 7.819, 10.83], [7.531, 2.518, 14.913], [3.262, 2.797, 5.855], [2.335, 5.307, 8.965], [10.458, 1.528, 14.105], [4.224, 0.505, 12.514], [5.128, -0.021, 11.347], [0.643, 10.268, 12.31], [0.245, 10.005, 6.454], [4.655, 2.481, 23.34], [3.342, 2.415, 19.518], [6.376, 2.503, 16.011], [2.214, 2.48, 23.4], [9.956, 0.714, 19.279], [3.363, 4.23, 22.975], [9.863, 7.73, 21.386], [1.96, 9.275, 17.648], [0.775, 5.979, 21.876], [9.904, 9.485, 23.336], [3.512, 1.094, 17.369], [0.461, 7.87, 17.565], [3.146, 6.066, 19.763], [0.602, 9.406, 19.783], [5.694, 6.073, 19.744], [9.903, 2.484, 23.338], [7.462, 2.482, 23.393], [3.362, 0.73, 22.974], [7.143, 0.732, 21.575], [5.9, 2.359, 19.746], [8.609, 4.232, 22.967], [4.069, 4.368, 19.354], [2.214, 9.478, 23.399], [0.776, 2.482, 21.87], [9.866, 0.738, 21.382], [1.989, 2.319, 17.95], [4.608, 0.736, 19.224], [2.397, 9.444, 15.781], [7.424, 5.791, 16.066], [7.956, 9.028, 13.574], [3.362, 7.729, 22.976], [10.309, 4.96, 17.315], [9.243, 5.353, 15.545], [6.024, 5.982, 21.866], [7.139, 4.232, 21.576], [8.61, 7.731, 22.968], [3.309, 4.372, 12.766], [6.698, 5.928, 17.911], [4.615, 0.732, 21.388], [2.765, 5.326, 15.254], [7.463, 5.982, 23.392], [4.656, 9.484, 23.346], [9.86, 7.827, 19.249], [4.614, 7.736, 21.389], [4.251, 7.617, 19.29], [8.612, 0.732, 22.966], [1.891, 0.731, 21.584], [0.778, 9.48, 21.869], [7.915, 4.534, 18.731], [9.791, 4.192, 19.161], [0.615, 2.573, 19.614], [6.025, 2.482, 21.867], [7.937, 9.396, 16.17], [5.396, 4.312, 17.836], [3.372, 9.509, 19.097], [1.889, 4.232, 21.589], [2.216, 5.979, 23.406], [4.658, 5.982, 23.342], [8.669, 9.734, 19.02], [7.463, 9.483, 23.394], [1.03, 2.65, 16.258], [5.839, 9.448, 19.739], [9.86, 4.238, 21.383], [4.612, 4.236, 21.386], [9.904, 5.981, 23.347], [8.791, 2.188, 18.613], [1.891, 7.726, 21.587], [7.012, 9.234, 18.031], [6.024, 9.483, 21.87], [1.64, 5.936, 16.854], [5.604, 7.734, 17.613], [7.14, 7.733, 21.577], [2.446, 4.325, 17.913], [4.349, 7.718, 15.094], [4.756, 1.24, 15.815], [10.662, 4.177, 14.361], [10.559, 9.286, 14.716], [0.827, 0.534, 17.826], [2.966, 7.341, 17.506], [10.634, 5.981, 19.723], [6.908, 2.739, 18.107], [6.028, 0.59, 17.714], [2.19, 1.844, 12.618], [10.631, 4.294, 11.681], [6.692, 5.332, 13.197], [8.8, 1.525, 12.111], [10.611, 5.818, 13.069], [6.068, 7.368, 13.028], [7.373, 3.332, 13.557], [10.816, 6.59, 15.216]]}, "run_times": ["melt and quench of 2 cells with the learned potential PET-MAD, 64 runs (162 atoms): 1,989 to 7,762 s each on 4 vCPUs (AMD EPYC, Intel Xeon).", "r²SCAN relaxation, 128 runs (162 atoms): 109 to 644 s each on 16 vCPUs (AMD EPYC, Intel Xeon).", "HSE06 single point, 4 runs (162 atoms): 524 to 730 s each on 16 vCPUs (AMD EPYC)."]}